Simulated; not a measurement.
{"formula": "C13H22O", "space_group": "P2_1", "property": "refractive index and optical absorption", "method": {"name": "r²SCAN+rVV10 by independent particles, moved to HSE06's gap, without excitons, local fields, phonons or spin–orbit coupling", "program": "dft", "known_error": "In our tests on three crystals of molecules or rare-gas atoms the refractive index was 6 to 9% too high, partly because their relaxed cells are denser than the measured ones."}, "notes": ["The onsets rest on HSE06's gap, which is too narrow in such crystals, and leave out excitons, which lower a real edge and so take back much of that error, or reverse it. In our two tests, that gap lay 0.3 and 0.4 eV above the measured edge of absorption.", "Coordinates of k are in the reciprocal axes of the conventional cell.", "The remaining notes are on the crystal's structure and ground state.", "In a crystal of molecules, the gap in r²SCAN+rVV10 was typically 35 to 45% narrower than by G₀W₀ in our tests."], "caution": "Some of these results are doubtful; see the notes after them.", "structure": {"cell": {"a": 7.165, "b": 6.105, "c": 13.088, "beta": 104.73}, "sites": [["C", "2a", 0.0114, 0, 0.2902], ["C", "2a", 0.0002, 0.0613, 0.859], ["C", "2a", 0.0575, 0.7566, 0.3125], ["C", "2a", 0.0915, 0.115, 0.7662], ["C", "2a", 0.0744, 0.7051, 0.4286], ["C", "2a", 0.1994, 0.6739, 0.1673], ["C", "2a", 0.2461, 0.683, 0.2875], ["C", "2a", 0.2529, 0.8133, 0.501], ["C", "2a", 0.2869, 0.5491, 0.002], ["C", "2a", 0.3535, 0.5635, 0.1221], ["C", "2a", 0.4171, 0.3392, 0.1703], ["C", "2a", 0.4215, 0.8106, 0.3479], ["C", "2a", 0.4371, 0.8041, 0.4652], ["H", "2a", 0.0041, 0.5401, 0.7928], ["H", "2a", -0.0192, 0.8844, 0.8638], ["H", "2a", 0.0547, 0.2585, 0.5479], ["H", "2a", 0.1208, 0.9641, 0.7279], ["H", "2a", 0.0915, 0.1121, 0.9355], ["H", "2a", 0.1203, 0.1092, 0.3379], ["H", "2a", 0.0864, 0.5275, 0.4394], ["H", "2a", 0.1266, 0.5377, 0.6922], ["H", "2a", 0.1573, 0.448, 0.9775], ["H", "2a", 0.1828, 0.8419, 0.136], ["H", "2a", 0.2286, 0.2016, 0.7931], ["H", "2a", 0.2277, 0.9897, 0.5069], ["H", "2a", 0.2974, 0.2222, 0.1535], ["H", "2a", 0.2525, 0.7112, 0.9668], ["H", "2a", 0.2665, 0.5129, 0.3154], ["H", "2a", 0.2838, 0.7491, 0.5815], ["H", "2a", 0.398, 0.476, 0.9689], ["H", "2a", 0.4098, 0.9843, 0.325], ["H", "2a", 0.4736, 0.3474, 0.256], ["H", "2a", 0.4429, 0.2493, 0.6651], ["H", "2a", 0.4804, 0.671, 0.1417], ["H", "2a", 0.5303, 0.2723, 0.1372], ["O", "2a", 0.4058, 0.3033, 0.4705]], "relaxed_in": "r²SCAN+rVV10", "starting_structure": "a measured one from the Crystallography Open Database"}, "values": {"refractive_index_at_long_wavelengths": 1.6, "electronic_permittivity": 2.55, "refractive_index_at_589_nm": 1.61, "refractive_index_at_589_nm_by_polarisation": {"along b": 1.58, "at 24° from c": 1.6, "at 38° from a": 1.64}, "birefringence_at_long_wavelengths": 0.048, "birefringence_at_589_nm": 0.051, "abbe_number": 67, "onset_of_direct_absorption_at_1_per_μm_eV": 6.79, "onset_above_band_gap_eV": 1.44, "onset_of_direct_absorption_at_10_per_μm_eV": 7.3, "direct_absorption_at_589_nm_per_μm": 0, "efficiency_of_an_ideal_solar_cell_0.5_μm_thick_by_direct_absorption_percent": 0.0}, "ground_state": {"method": "r²SCAN+rVV10", "program": "dft", "energy_above_hull_meV_per_atom": 78, "magnetic_order": "none"}, "notes_on_the_results": {"notes": ["Every transition is moved up by 1.33 eV, which makes the least direct gap 5.35 eV, as in HSE06. That is also its band gap, to within 0.02 eV.", "The transition across r²SCAN+rVV10's least direct gap, at a point near k = (0.43, 0, −0.17), is forbidden or nearly so: its Kane energy 2|p|²/m is under 0.01 eV. No transition at that point up to 3.0 eV higher has a mean Kane energy of 1 eV.", "Direct absorption that is under 1 per μm, but can still matter in a thick piece, begins at the least direct gap of 5.35 eV.", "Some polarisation reaches 1 per μm at 5.67 eV, but from 5.95 to 6.74 eV none does, and only at 7.23 eV do they all. The first polarisation lies at 4° from a and the last along b, 90° apart. In between, the strongest absorption falls back to 0.00 per μm, at 6.43 eV.", "Up to 12 eV, the mean ε₂, smoothed by 0.1 eV, has a peak of 1.1 at 8.8 eV.", "A weaker band lies below the main absorption, and the onset at 1 per μm may be either's.", "The remaining notes are on the crystal's structure and ground state.", "Its volume ends 9% smaller than in the measured structure from which it began. The calculation leaves out thermal and zero-point expansion."]}, "run_times": {"this_property": ["HSE06 single point with band energies (72 atoms, 12 k-points, bands at 8 k-points): 41 s on 16 vCPUs (AMD EPYC).", "r²SCAN+rVV10 single point with independent-particle optics (72 atoms, 36 k-points, 18-point k-mesh for the optics, 231 bands, k·p interpolation between the k-points): 42 s on 16 vCPUs (AMD EPYC).", "r²SCAN+rVV10 single point with independent-particle optics (72 atoms, 36 k-points, 1 k-point for the optics, 101 empty bands): 67 s on 16 vCPUs (Intel Xeon).", "Together these used 40 vCPU-minutes."]}}